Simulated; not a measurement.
{"formula": "Ni7Ge4", "space_group": "Imm2", "property": "optical response and colour of a metal", "method": {"name": "r²SCAN", "program": "dft", "known_error": "In our tests on 21 metals, its reflectance near 633 nm missed the measured one by 4 percentage points in the median, but by 19 to 28 in copper, TiN and AuAl₂, and in an earlier test by 38 in VN."}, "notes": ["The spectrum is that of independent particles, without local fields or spin–orbit coupling. The free electrons' damping isn't calculated, but taken as 0.1 eV. The transitions between bands are smeared by 0.1 eV, and their lifetimes, which would smooth peaks and dips, are left out.", "A reflectance is a flat surface's at normal incidence, and the colour is that of its mirror reflection in daylight. They and ε are means over polarisations. The film is free-standing and has that mean ε, and the sunlight is AM1.5G. The sphere is far smaller than the wavelength, and a value for a range is a mean over photon energy.", "The lowest plasmon is taken as the first energy at which ε₁ rises through zero with an ε₂ under 2, or under 5 if that zero is sharp. The strongest peak of energy loss can lie far higher. Over 8 eV ε₁ often grazes zero, so the plasmon can be many eV wide, and another zero could have counted. Its energy hasn't been tested against measurement."], "caution": "The crystal's structure or ground state is in some doubt; see the notes after the results.", "values": {"unscreened_plasma_energy_of_free_electrons_eV": 4.07, "least_unscreened_plasma_energy_over_polarisations_eV": 3.38, "polarisation_of_plasmon_and_onset": "along a", "lowest_plasmon_eV": 19.38, "interband_onset_eV": null, "reflectance_percent": {"450 nm": 39, "550 nm": 47, "633 nm": 54, "650 nm": 55}, "permittivity_at_633_nm": {"ε1": -3.4, "ε2": 14}, "interband_ε2": {"0.5 eV": 60, "0.75 eV": 36, "1 eV": 26, "1.25 eV": 29, "1.5 eV": 23, "2 eV": 14, "3 eV": 9.2, "5 eV": 13}, "plasmonic_quality_−ε1/ε2_at_633_nm": 0.24, "colour_CIELAB": {"L*": 75, "a*": 1, "b*": 10, "C*": 10}, "sunlight_absorbed_by_an_opaque_piece_percent": 43, "daylight_through_a_10_nm_film_percent": 35, "width_of_hyperbolic_range_eV": 0.0, "absorption_of_a_small_sphere_in_water_um2_per_um3": {"400 to 700 nm": 21, "700 to 1350 nm": 5.4}, "mean_interband_ε2_from_800_to_2500_nm": 32}, "structure": {"cell": {"a": 3.91, "b": 9.964, "c": 6.798}, "sites": [["Ni", "2a", 0, 0, 0], ["Ni", "4d", 0, 0.1245, 0.3368], ["Ni", "4d", 0, 0.2433, 0.6673], ["Ni", "4d", 0, 0.3778, 0.3288], ["Ge", "2a", 0, 0, 0.6512], ["Ge", "2b", 0, 0.5, 0.6939], ["Ge", "4d", 0, 0.2484, 0.0005]], "relaxed_in": "r²SCAN", "starting_structure": "a calculated one from the Materials Project"}, "ground_state": {"method": "r²SCAN", "program": "dft", "energy_above_hull_meV_per_atom": 26, "magnetic_order": "none"}, "notes_on_the_results": {"notes": ["The DFT code found the electrons' ground state again for the spectrum, with its own PAW datasets, at the structure that an earlier build had relaxed. The spectrum's ε₁ includes, at each photon energy, the part from the empty bands above those that are summed, and from the atoms' cores where their datasets allow that.", "The free electrons' plasma energy is 4.07 eV (5.1 along a, 3.4 along b and 3.4 along c). The plasmon is given for light polarised along a, where the crystal conducts best. That polarisation's ε₁ first rises through zero at 2.58 eV, but with an ε₂ of 9.4 that is too damped to count as a plasmon. The lowest zero that is sharp, or has little loss, is the plasmon at 19.38 eV.", "Up to 8 eV, the mean ε₂ of the transitions between bands has a local peak of 14 at 4.9 eV. For light polarised along a, the ε₂ of the transitions between bands is already over 1 at 0.3 eV, the lowest energy that is looked at, so no onset is given. A clear window, in which it stays under 1 just above the plasmon, is looked for only where the plasmon lies under 5 eV.", "The absorption of a small sphere of it in water has no strong, clear peak between 0.5 and 5 eV. The sphere's plasmon needs ε₁ near −3.5 and a small ε₂.", "From 0.79 eV to 1.42 eV, ε₁ is negative for one polarisation and positive for another, and that is the widest of several such stretches. But to count as hyperbolic it has to be larger in size than ε₂ in both, and no such range is 0.05 eV wide. Within that stretch it comes nearest at 0.95 eV, where ε is −24 + 35i along a, 13 + 16i along b and −28 + 36i along c.", "The remaining notes are on the crystal's structure and ground state.", "Learned potentials relaxed some other structures of this formula and put them higher, and DFT didn't calculate them, so one may still be lower."]}, "run_times": {"this_property": ["r²SCAN single point with independent-particle optics (11 atoms, 540 k-points, 81 empty bands, k·p interpolation between 270 of the k-points): 2.0 min on 16 vCPUs (Intel Xeon)."]}}